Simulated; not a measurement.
{"formula": "Na2SrNpTe4", "space_group": "P2/m", "property": "electric field gradients and quadrupole couplings", "method": {"name": "r²SCAN+rVV10", "program": "dft", "known_error": "In our tests on 74 crystals, none a known magnet or with a U, 83 quadrupole couplings lay typically 10% from the measured ones, but small ones can be far off, and in four salts with nearly degenerate d orbitals Fe's Mössbauer splittings were mostly 1.6 to 3 times too large."}, "notes": ["The gradients are for atoms at rest. Vzz is the tensor's principal value of largest size. A coupling is the size of eQVzz/h, for the isotope's tabulated quadrupole moment Q (Stone, IAEA, INDC(NDS)-0833, 2021). A site's number counts its element's sites in the structure's order.", "Spin–orbit coupling is left out, which can move the gradients at and beside Np and Te. In our tests it moved some heavy elements' by next to nothing, and Bi's in Bi₂Se₃ by over half.", "The gradients are those of the magnetic state, whose order, uneven filling of the orbitals or slight distortion can give a site a gradient or an asymmetry that the structure's symmetry forbids. Where it makes a site's atoms differ, the largest is given. An NQR line leaves out the hyperfine field of that order, which would split it.", "The remaining notes are on the crystal's structure and ground state.", "A partly filled 5f shell has several states in r²SCAN, and a calculation can end in one that is up to 0.1 eV per atom above the lowest, with another gap and another ranking of the magnetic orders.", "The ground state's moments on neptunium are the spins alone, without the orbital moments that spin–orbit coupling brings. The real moments on neptunium, and their order, may be quite different, or they may vanish.", "With spin–orbit coupling a gap in r²SCAN+rVV10 is usually too narrow, so it needn't be nearer the real one than the gap without.", "r²SCAN+rVV10 can choose the wrong magnetic order, or give one to a crystal that really has none."], "caution": "The crystal's structure or ground state is in some doubt; see the notes after the results.", "structure": {"cell": {"a": 7.744, "b": 4.528, "c": 8.013, "beta": 109.05}, "sites": [["Na", "1a", 0, 0, 0], ["Na", "1f", 0, 0.5, 0.5], ["Sr", "1e", 0.5, 0.5, 0], ["Np", "1g", 0.5, 0, 0.5], ["Te", "2m", 0.2573, 0, 0.731], ["Te", "2n", 0.2623, 0.5, 0.2692]], "relaxed_in": "r²SCAN+rVV10", "starting_structure": "a calculated one from the Alexandria database"}, "values": {"sites": {"Na1": {"Vzz_1e21_V_per_m2": -0.083, "asymmetry": 0.33, "Vzz_axis": "at 49° to its shortest bond (to Te)", "isotope": "23Na", "quadrupole_coupling_size_MHz": 0.209, "highest_NQR_line_MHz": 0.107}, "Na2": {"Vzz_1e21_V_per_m2": 0.112, "asymmetry": 0.17, "Vzz_axis": "at 25° to its shortest bond (to Te)", "isotope": "23Na", "quadrupole_coupling_size_MHz": 0.281, "highest_NQR_line_MHz": 0.141}, "Sr": {"Vzz_1e21_V_per_m2": 1.56, "asymmetry": 0.74, "isotope": "87Sr", "quadrupole_coupling_size_MHz": 11.5, "highest_NQR_line_MHz": 1.83}, "Np": {"Vzz_1e21_V_per_m2": null}, "Te1": {"Vzz_1e21_V_per_m2": 7.99, "asymmetry": 0.58}, "Te2": {"Vzz_1e21_V_per_m2": -8.37, "asymmetry": 0.02}}}, "ground_state": {"method": "r²SCAN+rVV10", "program": "dft", "energy_above_hull_meV_per_atom": 49, "magnetic_order": "antiferromagnetic"}, "notes_on_the_results": {"notes": ["In 10²¹ V/m², Vzz comes out as −13.2 (asymmetry 0.04) at Np. That isn't given as a value, since the f shell may be partly filled, and this calculation can't be relied on for which of its orbitals are filled.", "The remaining notes are on the crystal's structure and ground state.", "In r²SCAN+rVV10, a gap as narrow as this crystal's is often half the real one, or less."]}, "run_times": {"this_property": ["r²SCAN+rVV10 single point with electric field gradients (16 atoms, 72 k-points, spin-polarised): 2.5 min on 16 vCPUs (Intel Xeon)."]}}